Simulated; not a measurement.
{"formula": "C13H8N2OTe", "space_group": "C2", "property": "spin–orbit splittings at the band edges", "method": {"name": "r²SCAN with spin–orbit coupling", "program": "dft", "known_error": "In our tests on 11 semiconductors with no atom heavier than tellurium, r²SCAN's split-off energies were typically 5% under the measured ones (in Carrier and Wei, arXiv:cond-mat/0403409), while its gaps are usually too narrow, and its spin splittings have had only one test against measurement (Sakano et al., arXiv:1205.3005)."}, "notes": ["The bands, and so the gap, were made self-consistent with spin–orbit coupling, with no atom moved.", "Coordinates of k are in the reciprocal axes of the conventional cell."], "caution": "The crystal's structure or ground state is in some doubt; see the notes after the results.", "values": {"r²SCAN_gap_without_the_coupling_eV": 1.47, "r²SCAN_gap_with_the_coupling_eV": 1.45, "valence_top_at": "near k = (0, 0, 0.42)", "conduction_bottom_at": "zone-boundary point k = (1, 0, 0)", "valence_spin_splitting_meV": 0, "valence_spin_splitting_coefficient_α_eV_Å": "under 0.05", "conduction_spin_splitting_meV": 0, "conduction_spin_splitting_coefficient_α_eV_Å": "under 0.05"}, "structure": {"cell": {"a": 10.469, "b": 7.624, "c": 13.897, "beta": 95.77}, "sites": [["C", "4c", 0.0331, 0, 0.1706], ["C", "4c", 0.0349, 0.3736, 0.1763], ["C", "4c", 0.0645, 0.2862, 0.8828], ["C", "4c", 0.0671, 0.0938, 0.8845], ["C", "4c", 0.1198, 0.7643, 0.4061], ["C", "4c", 0.1189, 0.6074, 0.3551], ["C", "4c", 0.1279, 0.0897, 0.2235], ["C", "4c", 0.1285, 0.2774, 0.2288], ["C", "4c", 0.1502, 0.279, 0.5918], ["C", "4c", 0.1505, 0.1216, 0.6417], ["C", "4c", 0.2339, 0.5339, 0.3309], ["C", "4c", 0.2349, 0.8506, 0.4327], ["C", "4c", 0.2418, 0.3587, 0.2845], ["H", "4c", 0.0315, 0.8579, 0.1699], ["H", "4c", 0.036, 0.5157, 0.1762], ["H", "4c", 0.0293, 0.819, 0.4228], ["H", "4c", 0.028, 0.543, 0.3353], ["H", "4c", 0.0604, 0.3466, 0.5721], ["H", "4c", 0.0618, 0.064, 0.6605], ["H", "4c", 0.2064, 0.0206, 0.2637], ["H", "4c", 0.2353, 0.9743, 0.4713], ["O", "4c", 0.1565, 0.7772, 0.7068], ["N", "4c", 0.1554, 0.3699, 0.9371], ["N", "4c", 0.1619, 0.0195, 0.9392], ["Te", "4c", 0.2232, 0.7013, 0.9911]], "relaxed_in": "r²SCAN+rVV10", "starting_structure": "a measured one from the Crystallography Open Database"}, "ground_state": {"method": "r²SCAN+rVV10", "program": "dft", "energy_above_hull_meV_per_atom": 287, "magnetic_order": "none"}, "notes_on_the_results": {"notes": ["Without the coupling, neither edge is a threefold level that lies clear of the other bands, so no split-off energy is given.", "Spins at the valence edge: the band's two branches lie within 1 meV of each other. Near the zone-boundary point k = (0, 0, 0.5) they have no splitting that is linear in k, or one with a coefficient under 0.05 eV Å.", "Spins at the conduction edge: the band's two branches lie within 1 meV of each other. Near the zone-boundary point k = (1, 0, 0) they have no splitting that is linear in k, or one with a coefficient under 0.05 eV Å.", "The remaining notes are on the crystal's structure and ground state.", "Its volume ends 5% smaller than in the measured structure from which it began. The calculation leaves out thermal and zero-point expansion.", "In our tests on crystals of molecules, so narrow a gap in r²SCAN+rVV10 was typically 25 to 40% narrower than HSE06's, which may itself be too narrow."]}, "run_times": {"this_property": ["r²SCAN single point, 2 runs (50 atoms): 10 s (18 k-points) and 24 s (75 k-points) on 16 vCPUs (Intel Xeon).", "r²SCAN single point with band energies, 2 runs (50 atoms, 18 k-points): 28 s (bands at 23 k-points) and 31 s (bands at 51 k-points) on 16 vCPUs (Intel Xeon).", "r²SCAN+SOC single point with band energies (50 atoms, 18 k-points, with a search for the band edges over many further k-points): 4.6 min on 16 vCPUs (Intel Xeon).", "Together these used 99 vCPU-minutes."]}}